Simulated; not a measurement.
{"subject": "A step of wet etching: the Si–Ge bond of SiH–Ge at a corner of a ten-atom cage cut from silicon and capped with H, as on a (111) face, with Si elsewhere, attacked in water by F⁻, with 3 further water molecules", "context": "The cluster is a free molecule that stands for one site of SiGe, with no lattice to hold it. The etchant is met in ammonium fluoride and buffered HF. Clusters and etchants are crossed systematically, so this needn't be a workable etch, and one step's rate isn't a film's etch rate.", "cluster_smiles": "[SiH2]1[SiH]2[SiH2][SiH]3[SiH2][SiH]1[SiH2][SiH:1]([SiH2]2)[GeH2:2]3", "etchant_smiles": "[F-:3]", "numbered_atoms": "1 is the centre, 2 leaves it, and 3 or an atom like it attacks. Protons on N, O, S and halogens are free to move, so the names are of the starting forms.", "total_charge": -1, "method": {"search": "A learned potential (OrbMol-v2), with a correction for the solvent that we fitted to DFT, searched at random for the complexes, intermediates and saddles, with protons passing directly or by way of the other molecules. It kept only paths on which the named etchant breaks the named bond, though a water may bind the centre too, and which leave the cluster's other bonds whole. So an attack by another of the molecules, on another bond or on a capping group may be faster. Most of that search ran on a quicker network that we taught to copy the potential, which then refined the lowest. All structures are closed shells, so no path by way of radicals, or of the solid's own electrons and holes, was searched.", "structures_and_vibrations": "B3LYP-D4 in PySCF, in a C-PCM continuum of water with SMD's radii (but at least 2 Å for metals), then converged the lowest candidates, followed each saddle downhill to both its ends by relaxations in short steps, and gave the vibrations, by differences of its forces. Its basis is def2-SVP on H to F, and def2-TZVP on heavier atoms without the main groups' f functions, with diffuse functions on N, chalcogens and halogens. Every structure, vibration and energy here is from DFT or beyond. ", "energies": "Final energies are single points by PySCF, in the def2-TZVPD basis with density fitting, in SMD's continuum of water at 25 °C, with SMD18's radii for Br and I and at least 2 Å for each metal. Elements past Kr have def2's scalar-relativistic core potentials, and there is no other relativity, no spin–orbit coupling and no counterpoise correction. The second continuum is C-PCM, with 1.2 times the van der Waals radii (1.32 Å for H, and at least 2.4 Å for metals) and no surface tensions. The values in a vacuum are on the same structures. There most ions with two or more negative charges don't bind their last electrons, which only the basis holds in.", "charges_and_bond_orders": "Charges, Wiberg's bond orders (both in intrinsic atomic orbitals) and frontier levels are ωB97M-V's in SMD. Atoms are numbered by their lines in that point's own structure, and angles are in degrees.", "free_energies": "A free energy adds to each method's energy the zero-point and thermal terms of a rigid rotor and harmonic oscillator, with Grimme's free-rotor entropy for soft modes, at 1 mol/L. Each state is the lowest arrangement that was found for it, with no symmetry number or entropy of conformers, so values are for one bond. Changes of conformer and of hydrogen bonds, the moves of protons away from an intermediate's centre or within the reactants' and products' complexes, and a metal's uptake of water are all taken to be fast.", "barriers_and_rates": "The barrier is the largest rise in free energy along the path, from the separate reactants, their complex, or any intermediate that is reached before that rise's top. B3LYP-D4, with estimated thermal terms, judges which minima off the path are so reached. But where such a minimum seemed deep enough to raise the barrier, and its way in lay within about 30 kJ/mol of that top, ωB97M-V at 25 °C settles it for all methods. Every method's barrier is along the path that is lowest by ωB97M-V, which needn't be its own lowest. Rates are Eyring's, with no tunnelling or recrossing. The continuum is that of pure water at 25 °C at every temperature, which is a rough stand-in for a hot or concentrated bath, and its own entropy is counted in the energy. Bringing molecules together costs a gas's entropy here, so a barrier from the separate reactants probably grows too fast with temperature, by roughly 15 kJ/mol in 100 K, and these rates give no reliable activation energy."}, "known_errors": "These calculations missed their check against measurements, in every method. On 31 measured rates of molecules in water, ωB97M-V's barriers are 13 kJ/mol (17%) off on average, which is over a hundredfold in rate. It orders 49 of 53 clearly different pairs of molecules' rates rightly, but its differences are about as far off as the measured ones are large. Against 19 etch rates of Si, Ge and their compounds, each taken as one site's barrier, it's 27 kJ/mol (30%) off, and orders only 16 of 21 clear pairs rightly, so it doesn't predict selectivities. Its 22 activation energies are 30 kJ/mol (51%) too low on average. No molecule tested an oxidation, fluoride's attack on Si, or any bond of Si or Ge but Si–O, and nothing tested HfO₂, ZrO₂, a low-k film or any III–V compound but AlN. For bonds of Ge, ωB97M-V rightly makes SiGe slower than Si in TMAH, but with a barrier 40 kJ/mol (46%) too high. That of Ge in H₂O₂ is 57 (83%) too high, which wrongly makes it slower than Si there, though it really etches far faster. In our own tests, three new searches in place of the one, with an earlier and less thorough way of following them up, moved 102 barriers by 4 kJ/mol (6%) on average, 13 of them by over 10, and by at most 26. Converging and vibrating the structures again in a triple-zeta basis on every atom moved 21 smaller cases' barriers by 1.2 kJ/mol (1.4%) on average, and by at most 4. The forces leave out the grid's response. Adding it, on a finer grid, moved 34 structures' free energies by 0.3 kJ/mol on average (0.4% of a typical barrier), and by at most 3.", "separate_reactants": {"about": "The zero of every level is the cluster alone at 1 mol/L, and the etchant together with its waters at 1 mol/L, each in the continuum.", "cluster": {"centre": "Si8", "centre's_charge": 0.07, "centre's_neighbours": [{"atoms": "Si8–Ge10", "group": "GeH₂(Si), which leaves", "length_ang": 2.396, "bond_order": 0.99, "charge": 0.1}, {"atoms": "Si8–Si7", "group": "SiH₂(Si)", "length_ang": 2.346, "bond_order": 0.99, "charge": 0.24, "angle_from_the_leaving_atom": 109}, {"atoms": "Si8–Si9", "group": "SiH₂(Si)", "length_ang": 2.346, "bond_order": 0.99, "charge": 0.24, "angle_from_the_leaving_atom": 109}, {"atoms": "Si8–H22", "group": "H", "length_ang": 1.492, "bond_order": 0.96, "charge": -0.08, "angle_from_the_leaving_atom": 110}], "highest_filled_eV": -9.347, "lowest_empty_eV": 0.428}, "etchant_with_its_waters": {"molecules": "F⁻ + 3 H₂O", "highest_filled_eV": -11.043, "imaginary_modes_counted_as_real_per_cm": ["44i"]}}, "mechanism": "associative: the centre takes a new group, and the bond breaks afterwards", "lowest_path_found": [{"point": "the reactants' complex", "molecules": "GeSi₉H₁₆ + F⁻ + 3 H₂O", "free_energy_at_25_C_kJ_per_mol": {"ωB97M-V": 31.0, "PBE0-D3(BJ)": 31.0, "r²SCAN-D4": 30.4, "LC-ωPBE-D3(BJ)": 31.2, "ωB97M-V in C-PCM": 43.2}, "energy_without_thermal_terms_by_ωB97M-V_kJ_per_mol": -27.1, "centre": "Si8", "centre's_charge": 0.07, "centre's_neighbours": [{"atoms": "Si8–Ge10", "group": "GeH₂(Si), which leaves", "length_ang": 2.395, "bond_order": 0.99, "charge": 0.09}, {"atoms": "Si8–Si7", "group": "SiH₂(Si)", "length_ang": 2.348, "bond_order": 0.99, "charge": 0.24, "angle_from_the_leaving_atom": 107}, {"atoms": "Si8–Si9", "group": "SiH₂(Si)", "length_ang": 2.346, "bond_order": 0.99, "charge": 0.23, "angle_from_the_leaving_atom": 112}, {"atoms": "Si8–H26", "group": "H", "length_ang": 1.491, "bond_order": 0.95, "charge": -0.09, "angle_from_the_leaving_atom": 110}]}, {"point": "saddle 1", "what": "Between the two ends of its descents, Si8–F11 forms.", "unstable_mode_per_cm": "97i", "that_mode_mostly_changes": ["Si8–F11"], "free_energy_at_25_C_kJ_per_mol": {"ωB97M-V": 53.3, "PBE0-D3(BJ)": 59.4, "r²SCAN-D4": 53.6, "LC-ωPBE-D3(BJ)": 65.3, "ωB97M-V in C-PCM": 50.4}, "energy_without_thermal_terms_by_ωB97M-V_kJ_per_mol": -15.2, "centre": "Si8", "centre's_charge": 0.27, "centre's_neighbours": [{"atoms": "Si8–Ge10", "group": "GeH₂(Si), which leaves", "length_ang": 2.475, "bond_order": 0.85, "charge": -0.03}, {"atoms": "Si8–Si7", "group": "SiH₂(Si)", "length_ang": 2.342, "bond_order": 0.98, "charge": 0.23, "angle_from_the_leaving_atom": 97}, {"atoms": "Si8–Si9", "group": "SiH₂(Si)", "length_ang": 2.341, "bond_order": 0.98, "charge": 0.24, "angle_from_the_leaving_atom": 97}, {"atoms": "Si8–F11", "group": "F", "length_ang": 2.221, "bond_order": 0.14, "charge": -0.68, "hydrogen_bonds_accepted": 2, "angle_from_the_leaving_atom": 175}, {"atoms": "Si8–H26", "group": "H", "length_ang": 1.486, "bond_order": 0.93, "charge": -0.11, "angle_from_the_leaving_atom": 96}]}, {"point": "intermediate 1", "what": "an adduct", "molecules": "GeSi₉H₁₆F⁻ + 3 H₂O", "free_energy_at_25_C_kJ_per_mol": {"ωB97M-V": 42.2, "PBE0-D3(BJ)": 49.0, "r²SCAN-D4": 43.3, "LC-ωPBE-D3(BJ)": 60.0, "ωB97M-V in C-PCM": 38.8}, "energy_without_thermal_terms_by_ωB97M-V_kJ_per_mol": -26.1, "centre": "Si8", "centre's_charge": 0.42, "centre's_neighbours": [{"atoms": "Si8–Ge10", "group": "GeH₂(Si), which leaves", "length_ang": 2.576, "bond_order": 0.71, "charge": -0.12}, {"atoms": "Si8–Si7", "group": "SiH₂(Si)", "length_ang": 2.347, "bond_order": 0.97, "charge": 0.2, "angle_from_the_leaving_atom": 91}, {"atoms": "Si8–Si9", "group": "SiH₂(Si)", "length_ang": 2.347, "bond_order": 0.96, "charge": 0.21, "angle_from_the_leaving_atom": 91}, {"atoms": "Si8–F11", "group": "F", "length_ang": 1.884, "bond_order": 0.29, "charge": -0.64, "hydrogen_bonds_accepted": 2, "angle_from_the_leaving_atom": 176}, {"atoms": "Si8–H26", "group": "H", "length_ang": 1.49, "bond_order": 0.91, "charge": -0.14, "angle_from_the_leaving_atom": 88}]}, {"point": "held point 1", "what": "No lower saddle was found for this part, in which Si8–Ge10 breaks. In its place this is the structure relaxed with Si8–Ge10 held apart, from which DFT falls to the bonded side when it's let go.", "force_left_on_that_bond_eV_per_ang": 0.08, "free_energy_at_25_C_kJ_per_mol": {"ωB97M-V": 77.9, "PBE0-D3(BJ)": 92.1, "r²SCAN-D4": 84.7, "LC-ωPBE-D3(BJ)": 111.0, "ωB97M-V in C-PCM": 75.2}, "energy_without_thermal_terms_by_ωB97M-V_kJ_per_mol": 17.2, "centre": "Si8", "centre's_charge": 0.73, "centre's_neighbours": [{"atoms": "Si8–Ge10", "group": "GeH₂(Si), which leaves", "length_ang": 4.307, "bond_order": 0, "charge": -0.41}, {"atoms": "Si8–Si7", "group": "SiH₂(Si)", "length_ang": 2.356, "bond_order": 0.97, "charge": 0.19, "angle_from_the_leaving_atom": 70}, {"atoms": "Si8–Si9", "group": "SiH₂(Si)", "length_ang": 2.353, "bond_order": 0.97, "charge": 0.19, "angle_from_the_leaving_atom": 68}, {"atoms": "Si8–F11", "group": "F", "length_ang": 1.658, "bond_order": 0.58, "charge": -0.6, "hydrogen_bonds_accepted": 0, "angle_from_the_leaving_atom": 162}, {"atoms": "Si8–H26", "group": "H", "length_ang": 1.487, "bond_order": 0.92, "charge": -0.13, "angle_from_the_leaving_atom": 94}]}, {"point": "intermediate 2", "what": "an intermediate with the bond broken and a new group on the centre", "molecules": "GeSi₉H₁₆F⁻ + 3 H₂O", "free_energy_at_25_C_kJ_per_mol": {"ωB97M-V": 64.9, "PBE0-D3(BJ)": 75.6, "r²SCAN-D4": 69.5, "LC-ωPBE-D3(BJ)": 97.2, "ωB97M-V in C-PCM": 60.6}, "energy_without_thermal_terms_by_ωB97M-V_kJ_per_mol": 3.6, "centre": "Si8", "centre's_charge": 0.66, "centre's_neighbours": [{"atoms": "Si8–Ge10", "group": "GeH₂(Si), which leaves", "length_ang": 3.541, "bond_order": 0.08, "charge": -0.3}, {"atoms": "Si8–Si7", "group": "SiH₂(Si)", "length_ang": 2.35, "bond_order": 0.96, "charge": 0.22, "angle_from_the_leaving_atom": 86}, {"atoms": "Si8–Si9", "group": "SiH₂(Si)", "length_ang": 2.351, "bond_order": 0.96, "charge": 0.2, "angle_from_the_leaving_atom": 81}, {"atoms": "Si8–F11", "group": "F", "length_ang": 1.697, "bond_order": 0.51, "charge": -0.61, "hydrogen_bonds_accepted": 1, "angle_from_the_leaving_atom": 167}, {"atoms": "Si8–H26", "group": "H", "length_ang": 1.483, "bond_order": 0.92, "charge": -0.14, "angle_from_the_leaving_atom": 68}]}, {"point": "held point 2", "what": "No lower saddle was found for this part, in which Si8–O13 forms. In its place this is the structure relaxed with Si8–O13 held apart, from which DFT falls to the bonded side when it's let go.", "force_left_on_that_bond_eV_per_ang": 0.02, "free_energy_at_25_C_kJ_per_mol": {"ωB97M-V": 79.0, "PBE0-D3(BJ)": 95.2, "r²SCAN-D4": 86.6, "LC-ωPBE-D3(BJ)": 114.2, "ωB97M-V in C-PCM": 74.3}, "energy_without_thermal_terms_by_ωB97M-V_kJ_per_mol": 21.3, "centre": "Si8", "centre's_charge": 0.73, "centre's_neighbours": [{"atoms": "Si8–Ge10", "group": "GeH₂(Si), which leaves", "length_ang": 4.519, "bond_order": 0, "charge": -0.4}, {"atoms": "Si8–Si7", "group": "SiH₂(Si)", "length_ang": 2.352, "bond_order": 0.97, "charge": 0.2, "angle_from_the_leaving_atom": 66}, {"atoms": "Si8–Si9", "group": "SiH₂(Si)", "length_ang": 2.351, "bond_order": 0.97, "charge": 0.19, "angle_from_the_leaving_atom": 64}, {"atoms": "Si8–F11", "group": "F", "length_ang": 1.662, "bond_order": 0.57, "charge": -0.61, "hydrogen_bonds_accepted": 0, "angle_from_the_leaving_atom": 148}, {"atoms": "Si8–O13", "group": "OH₂", "length_ang": 3.369, "bond_order": 0.03, "charge": -0.84, "hydrogen_bonds_accepted": 0, "angle_from_the_leaving_atom": 49}, {"atoms": "Si8–H26", "group": "H", "length_ang": 1.484, "bond_order": 0.92, "charge": -0.13, "angle_from_the_leaving_atom": 108}]}, {"point": "intermediate 3", "what": "an intermediate with the bond broken and a new group on the centre", "molecules": "GeSi₉H₁₈OF⁻ + 2 H₂O", "free_energy_at_25_C_kJ_per_mol": {"ωB97M-V": 76.0, "PBE0-D3(BJ)": 93.8, "r²SCAN-D4": 83.0, "LC-ωPBE-D3(BJ)": 109.9, "ωB97M-V in C-PCM": 66.5}, "energy_without_thermal_terms_by_ωB97M-V_kJ_per_mol": 6.6, "centre": "Si8", "centre's_charge": 0.74, "centre's_neighbours": [{"atoms": "Si8–Ge10", "group": "GeH₂(Si), which leaves", "length_ang": 4.45, "bond_order": 0, "charge": -0.4}, {"atoms": "Si8–Si7", "group": "SiH₂(Si)", "length_ang": 2.35, "bond_order": 0.96, "charge": 0.2, "angle_from_the_leaving_atom": 70}, {"atoms": "Si8–Si9", "group": "SiH₂(Si)", "length_ang": 2.351, "bond_order": 0.96, "charge": 0.19, "angle_from_the_leaving_atom": 68}, {"atoms": "Si8–F11", "group": "F", "length_ang": 1.732, "bond_order": 0.46, "charge": -0.66, "hydrogen_bonds_accepted": 0, "angle_from_the_leaving_atom": 139}, {"atoms": "Si8–O13", "group": "OH₂", "length_ang": 2.151, "bond_order": 0.28, "charge": -0.74, "hydrogen_bonds_accepted": 0, "angle_from_the_leaving_atom": 45}, {"atoms": "Si8–H26", "group": "H", "length_ang": 1.483, "bond_order": 0.91, "charge": -0.15, "angle_from_the_leaving_atom": 126}]}, {"point": "saddle 2", "what": "Between the two ends of its descents, H34 moves from O13 to Ge10.", "unstable_mode_per_cm": "1344i", "that_mode_mostly_changes": ["O13–H34", "Ge10–H34"], "free_energy_at_25_C_kJ_per_mol": {"ωB97M-V": 91.8, "PBE0-D3(BJ)": 106.5, "r²SCAN-D4": 88.6, "LC-ωPBE-D3(BJ)": 113.9, "ωB97M-V in C-PCM": 86.8}, "energy_without_thermal_terms_by_ωB97M-V_kJ_per_mol": 39.1, "centre": "Si8", "centre's_charge": 0.74, "centre's_neighbours": [{"atoms": "Si8–Ge10", "group": "GeH₂(Si), which leaves", "length_ang": 4.302, "bond_order": 0, "charge": -0.19}, {"atoms": "Si8–Si7", "group": "SiH₂(Si)", "length_ang": 2.352, "bond_order": 0.95, "charge": 0.18, "angle_from_the_leaving_atom": 71}, {"atoms": "Si8–Si9", "group": "SiH₂(Si)", "length_ang": 2.352, "bond_order": 0.95, "charge": 0.19, "angle_from_the_leaving_atom": 75}, {"atoms": "Si8–F11", "group": "F", "length_ang": 1.804, "bond_order": 0.39, "charge": -0.64, "hydrogen_bonds_accepted": 1, "angle_from_the_leaving_atom": 140}, {"atoms": "Si8–O13", "group": "OH₂", "length_ang": 1.956, "bond_order": 0.39, "charge": -0.76, "hydrogen_bonds_accepted": 1, "angle_from_the_leaving_atom": 41}, {"atoms": "Si8–H26", "group": "H", "length_ang": 1.485, "bond_order": 0.91, "charge": -0.15, "angle_from_the_leaving_atom": 129}], "other_changing_bonds": [{"atoms": "Ge10–H34", "length_ang": 1.849, "bond_order": 0.55}, {"atoms": "O13–H34", "length_ang": 1.261, "bond_order": 0.38}]}, {"point": "the products' complex", "molecules": "GeSi₉H₁₈OF⁻ + 2 H₂O", "free_energy_at_25_C_kJ_per_mol": {"ωB97M-V": 8.2, "PBE0-D3(BJ)": 37.0, "r²SCAN-D4": 20.4, "LC-ωPBE-D3(BJ)": 27.3, "ωB97M-V in C-PCM": 10.2}, "energy_without_thermal_terms_by_ωB97M-V_kJ_per_mol": -50.3, "centre": "Si8", "centre's_charge": 0.79, "centre's_neighbours": [{"atoms": "Si8–Ge10", "group": "GeH₃(Si), which leaves", "length_ang": 4.729, "bond_order": 0, "charge": 0.25}, {"atoms": "Si8–Si7", "group": "SiH₂(Si)", "length_ang": 2.355, "bond_order": 0.94, "charge": 0.18}, {"atoms": "Si8–Si9", "group": "SiH₂(Si)", "length_ang": 2.358, "bond_order": 0.93, "charge": 0.16}, {"atoms": "Si8–F11", "group": "F", "length_ang": 1.911, "bond_order": 0.32, "charge": -0.66, "hydrogen_bonds_accepted": 1}, {"atoms": "Si8–O13", "group": "OH", "length_ang": 1.794, "bond_order": 0.54, "charge": -0.91, "hydrogen_bonds_accepted": 1}, {"atoms": "Si8–H26", "group": "H", "length_ang": 1.488, "bond_order": 0.9, "charge": -0.17}]}], "barrier": {"at_25_C_kJ_per_mol": {"ωB97M-V": 91.8, "PBE0-D3(BJ)": 106.5, "r²SCAN-D4": 88.6, "LC-ωPBE-D3(BJ)": 114.2, "ωB97M-V in C-PCM": 86.8}, "range_over_the_methods_kJ_per_mol": 27.4, "that_range_as_percent_of_ωB97M-V's_barrier": 30, "by_ωB97M-V_it_runs": "from the separate reactants to saddle 2", "its_parts_by_ωB97M-V_kJ_per_mol": {"energy_in_a_vacuum": -64.0, "the_continuum": 103.0, "zero_point_energy": -5.8, "thermal_enthalpy": -0.6, "minus_T_times_entropy": 59.2}, "the_same_rise_by_the_structures'_B3LYP-D4_kJ_per_mol": 115.8}, "rates": [{"celsius": 25, "barrier_by_ωB97M-V_kJ_per_mol": 91.8, "log10_of_the_rate_per_second_with_1_mol_per_L_of_etchant": {"ωB97M-V": -3.3, "PBE0-D3(BJ)": -5.9, "r²SCAN-D4": -2.7, "LC-ωPBE-D3(BJ)": -7.2, "ωB97M-V in C-PCM": -2.4}, "log10_of_the_dilute_rate_constant_from_the_separate_reactants_by_ωB97M-V_L_per_mol_s": -3.3}, {"celsius": 80, "barrier_by_ωB97M-V_kJ_per_mol": 102.6, "log10_of_the_rate_per_second_with_1_mol_per_L_of_etchant": {"ωB97M-V": -2.3, "PBE0-D3(BJ)": -4.5, "r²SCAN-D4": -1.8, "LC-ωPBE-D3(BJ)": -5.6, "ωB97M-V in C-PCM": -1.6}}], "another_path": {"mechanism": "associative: the centre takes a new group, and the bond breaks afterwards", "points": ["the reactants' complex", "saddle 1", "intermediate 1", "held point 1", "intermediate 2", {"point": "saddle 3", "what": "Between the two ends of its descents, Si8–O13 forms and H34 moves from O13 to Ge10.", "unstable_mode_per_cm": "1451i", "that_mode_mostly_changes": ["O13–H34", "Ge10–H34"], "free_energy_at_25_C_kJ_per_mol": {"ωB97M-V": 93.3, "PBE0-D3(BJ)": 106.0, "r²SCAN-D4": 88.6, "LC-ωPBE-D3(BJ)": 116.3, "ωB97M-V in C-PCM": 85.2}, "energy_without_thermal_terms_by_ωB97M-V_kJ_per_mol": 38.6, "centre": "Si8", "centre's_charge": 0.76, "centre's_neighbours": [{"atoms": "Si8–Ge10", "group": "GeH₂(Si), which leaves", "length_ang": 4.32, "bond_order": 0, "charge": -0.17}, {"atoms": "Si8–Si7", "group": "SiH₂(Si)", "length_ang": 2.353, "bond_order": 0.95, "charge": 0.18, "angle_from_the_leaving_atom": 71}, {"atoms": "Si8–Si9", "group": "SiH₂(Si)", "length_ang": 2.354, "bond_order": 0.95, "charge": 0.18, "angle_from_the_leaving_atom": 73}, {"atoms": "Si8–F11", "group": "F", "length_ang": 1.768, "bond_order": 0.42, "charge": -0.67, "hydrogen_bonds_accepted": 0, "angle_from_the_leaving_atom": 140}, {"atoms": "Si8–O13", "group": "OH₂", "length_ang": 1.985, "bond_order": 0.37, "charge": -0.77, "hydrogen_bonds_accepted": 1, "angle_from_the_leaving_atom": 41}, {"atoms": "Si8–H26", "group": "H", "length_ang": 1.487, "bond_order": 0.91, "charge": -0.16, "angle_from_the_leaving_atom": 127}], "other_changing_bonds": [{"atoms": "Ge10–H34", "length_ang": 1.832, "bond_order": 0.56}, {"atoms": "O13–H34", "length_ang": 1.278, "bond_order": 0.36}]}, "the products' complex"], "barrier_at_25_C_kJ_per_mol": {"ωB97M-V": 93.3, "PBE0-D3(BJ)": 106.0, "r²SCAN-D4": 88.6, "LC-ωPBE-D3(BJ)": 116.3, "ωB97M-V in C-PCM": 85.2}}, "net_reaction": {"about": "That bond's reaction with the neutral reagent, between separate molecules in the continuum with no explicit water, each at 1 mol/L but for water, which is pure. Against eight measured equilibria, ωB97M-V's net reactions are 28 kJ/mol (109%) too favourable for the four in which HF replaces a borate's OH, and 6 (47%) off on average for the rest. Against the NBS tables (Wagman et al., J. Phys. Chem. Ref. Data 11, Suppl. 2, 1982), ωB97M-V in SMD hydrates a lone HF 14 kJ/mol (43%) too weakly, and a water 4 kJ/mol (16%) too strongly, which by itself makes the side with HF too high.", "smiles": "F + [SiH2]1[SiH]2[SiH2][SiH]3[SiH2][SiH]1[SiH2][SiH]([SiH2]2)[GeH2]3 >> F[SiH]1[SiH2][SiH]2[SiH2][SiH]([GeH3])[SiH2][SiH]([SiH2]1)[SiH2]2", "free_energy_at_25_C_kJ_per_mol": {"ωB97M-V": -42.4, "PBE0-D3(BJ)": -25.2, "r²SCAN-D4": -41.1, "LC-ωPBE-D3(BJ)": -29.5, "ωB97M-V in C-PCM": -42.1}, "energy_without_thermal_terms_by_ωB97M-V_kJ_per_mol": -67.7}, "starts_in_the_search": 9781, "series": ["MH–M′ in a ten-atom cage, as on a (111) face, in which what changes is the elements", "SiH–Ge at a corner of a ten-atom cage cut from silicon and capped with H, as on a (111) face, with Si elsewhere with each etchant"], "structures_ang": {"the separate cluster": ["Si -1.157 -1.137 -2.160", "Si 0.671 -2.024 -0.984", "Si 0.040 -2.414 1.244", "Si -0.646 -0.408 2.247", "Si -2.456 0.486 1.051", "Si -1.829 0.885 -1.177", "Si -0.043 2.409 -1.254", "Si 1.802 1.543 -0.092", "Si 2.450 -0.494 -1.059", "Ge 1.169 1.155 2.187", "H -0.777 -0.907 -3.582", "H -2.287 -2.108 -2.142", "H 1.094 -3.309 -1.613", "H 1.189 -2.989 1.999", "H -1.069 -3.408 1.279", "H -1.052 -0.662 3.660", "H -2.900 1.759 1.685", "H -3.605 -0.462 1.080", "H -2.992 1.444 -1.928", "H 0.325 2.670 -2.674", "H -0.459 3.704 -0.647", "H 2.934 2.512 -0.148", "H 3.623 -1.048 -0.326", "H 2.860 -0.278 -2.475", "H 0.742 2.484 2.850", "H 2.373 0.596 2.980"], "the reactants' complex": ["Si -3.248 -1.793 -1.033", "Si -1.250 -2.451 0.006", "Si -1.226 -1.668 2.220", "Si -1.434 0.668 2.252", "Si -3.416 1.307 1.173", "Si -3.394 0.549 -1.049", "Si -1.551 1.440 -2.201", "Si 0.452 0.786 -1.166", "Si 0.557 -1.557 -1.197", "Ge 0.414 1.634 1.073", "F 4.340 -0.097 0.056", "O 3.113 -1.311 1.992", "O 4.195 2.479 0.278", "O 4.096 -0.514 -2.486", "H -4.417 -2.363 -0.305", "H -3.283 -2.315 -2.428", "H -1.157 -3.940 0.008", "H 0.046 -2.068 2.883", "H -2.349 -2.289 2.978", "H -1.446 1.155 3.662", "H -4.595 0.732 1.879", "H -3.548 2.791 1.202", "H -4.655 0.968 -1.729", "H -1.578 0.963 -3.613", "H -1.650 2.927 -2.223", "H 1.607 1.360 -1.915", "H 1.836 -2.048 -0.625", "H 0.477 -2.027 -2.610", "H 1.734 1.325 1.812", "H 0.256 3.172 1.029", "H 2.264 -0.855 2.085", "H 3.569 -0.839 1.238", "H 3.421 2.648 0.835", "H 4.238 1.483 0.207", "H 3.412 0.103 -2.784", "H 4.170 -0.354 -1.503"], "saddle 1": ["Si -0.054 -2.371 -1.332", "Si 1.072 -0.695 -2.525", "Si -0.441 0.379 -3.961", "Si -2.117 1.380 -2.666", "Si -3.295 -0.356 -1.623", "Si -1.847 -1.449 -0.136", "Si -1.061 0.075 1.474", "Si 0.479 1.586 0.561", "Si 2.012 0.894 -1.068", "Ge -1.092 2.737 -0.967", "F 1.930 0.710 1.997", "O 1.795 -1.941 4.623", "O 1.392 0.861 4.539", "O 2.516 -1.819 1.899", "H -0.549 -3.418 -2.271", "H 0.888 -3.042 -0.388", "H 2.164 -1.320 -3.330", "H 0.290 1.406 -4.757", "H -1.019 -0.600 -4.926", "H -3.041 2.153 -3.550", "H -4.458 0.183 -0.862", "H -3.829 -1.325 -2.623", "H -2.583 -2.547 0.560", "H -2.242 0.847 1.961", "H -0.546 -0.702 2.633", "H 0.811 2.792 1.362", "H 2.378 2.078 -1.900", "H 3.282 0.343 -0.524", "H -2.274 3.408 -0.204", "H -0.413 3.917 -1.727", "H 1.611 -0.980 4.712", "H 2.040 -2.028 3.675", "H 0.454 1.088 4.624", "H 1.567 0.856 3.557", "H 2.281 -0.851 1.872", "H 1.898 -2.249 1.289"], "intermediate 1": ["Si -2.407 -0.318 0.919", "Si -2.431 0.926 -1.068", "Si -2.740 -0.520 -2.889", "Si -0.921 -1.994 -2.961", "Si -1.108 -3.330 -1.046", "Si -0.743 -1.966 0.827", "Si 1.388 -0.977 0.710", "Si 1.480 0.851 -0.759", "Si -0.416 2.112 -1.325", "Ge 1.109 -0.704 -2.779", "F 1.873 2.035 0.654", "O 3.910 1.756 2.491", "O 2.016 1.231 4.545", "O 0.229 2.336 2.767", "H -3.740 -0.948 1.142", "H -2.160 0.588 2.080", "H -3.558 1.907 -1.008", "H -4.040 -1.240 -2.758", "H -2.815 0.294 -4.137", "H -1.032 -2.856 -4.178", "H -0.085 -4.416 -1.054", "H -2.444 -3.988 -0.948", "H -0.817 -2.791 2.071", "H 1.794 -0.645 2.106", "H 2.337 -2.029 0.239", "H 2.795 1.216 -1.360", "H -0.538 3.376 -0.540", "H -0.324 2.519 -2.759", "H 1.181 0.048 -4.154", "H 2.234 -1.784 -2.944", "H 3.257 1.857 1.769", "H 3.351 1.542 3.269", "H 1.297 1.578 3.961", "H 1.877 0.273 4.565", "H 0.768 2.238 1.949", "H -0.576 1.821 2.602"], "held point 1": ["Si 2.158 -2.536 -1.450", "Si 1.155 -2.521 0.671", "Si 2.358 -1.082 2.078", "Si 2.309 1.127 1.291", "Si 3.367 1.054 -0.800", "Si 2.229 -0.349 -2.299", "Si 0.029 0.374 -2.729", "Si -1.580 -0.937 -1.615", "Si -1.090 -1.829 0.506", "Ge 0.046 2.014 1.069", "F -1.722 -2.279 -2.576", "O -4.401 0.749 0.968", "O -2.933 1.122 3.315", "O -2.919 2.506 -0.535", "H 1.404 -3.427 -2.379", "H 3.543 -3.076 -1.338", "H 1.166 -3.909 1.224", "H 3.750 -1.614 2.188", "H 1.762 -1.171 3.444", "H 3.262 1.867 2.186", "H 4.776 0.565 -0.722", "H 3.428 2.414 -1.416", "H 2.950 -0.368 -3.608", "H -0.248 0.152 -4.181", "H -0.155 1.821 -2.458", "H -2.925 -0.303 -1.651", "H -1.971 -3.027 0.640", "H -1.449 -0.885 1.592", "H 0.542 3.532 1.201", "H -0.273 1.858 2.636", "H -3.903 1.339 0.350", "H -4.299 -0.140 0.598", "H -3.438 0.957 2.485", "H -2.038 1.360 3.011", "H -2.010 2.291 -0.206", "H -2.878 2.348 -1.491"], "intermediate 2": ["Si -2.557 2.377 -0.500", "Si -2.143 0.874 1.249", "Si -0.642 1.828 2.782", "Si 1.410 2.275 1.740", "Si 0.947 3.855 0.075", "Si -0.527 2.956 -1.519", "Si 0.327 1.071 -2.632", "Si 0.021 -0.978 -1.523", "Si -1.296 -1.155 0.416", "Ge 2.374 0.213 0.840", "F -0.889 -1.867 -2.647", "O -0.805 -4.684 -2.059", "O 2.551 -3.242 1.094", "O 0.267 -4.668 0.505", "H -3.479 1.766 -1.500", "H -3.225 3.598 0.035", "H -3.431 0.568 1.943", "H -0.469 0.866 3.911", "H -1.275 3.051 3.361", "H 2.275 2.946 2.765", "H 2.202 4.246 -0.632", "H 0.336 5.124 0.577", "H -0.799 3.988 -2.566", "H -0.355 0.990 -3.960", "H 1.779 1.249 -2.907", "H 1.248 -1.811 -1.480", "H -0.493 -1.808 1.486", "H -2.445 -2.061 0.122", "H 1.078 0.120 -0.157", "H 3.239 0.974 -0.271", "H -0.889 -3.757 -2.340", "H -0.409 -4.634 -1.158", "H 2.525 -2.256 1.125", "H 2.908 -3.502 1.958", "H 1.053 -4.111 0.720", "H -0.409 -4.402 1.146"], "held point 2": ["Si 1.913 -1.449 -2.657", "Si 2.455 0.080 -0.960", "Si 1.575 2.168 -1.569", "Si -0.764 2.108 -1.740", "Si -1.253 0.521 -3.395", "Si -0.423 -1.606 -2.846", "Si -1.355 -2.491 -0.868", "Si 0.270 -2.527 0.832", "Si 1.616 -0.623 1.129", "Ge -1.821 1.451 0.361", "F 1.364 -3.622 0.225", "O -0.365 -0.038 4.619", "O -2.129 -1.047 2.677", "O -0.288 2.545 3.638", "H 2.530 -2.781 -2.408", "H 2.462 -0.939 -3.946", "H 3.942 0.170 -0.847", "H 1.998 3.167 -0.543", "H 2.234 2.573 -2.847", "H -1.134 3.433 -2.347", "H -2.729 0.401 -3.589", "H -0.684 0.873 -4.732", "H -0.745 -2.560 -3.951", "H -1.681 -3.926 -1.124", "H -2.610 -1.807 -0.474", "H -0.189 -3.148 2.099", "H 0.929 0.479 1.840", "H 2.765 -1.065 1.975", "H -3.226 2.111 -0.043", "H -1.308 2.777 1.125", "H -0.277 0.885 4.277", "H 0.517 -0.426 4.518", "H -2.035 -0.387 1.950", "H -1.499 -0.734 3.363", "H -0.667 2.549 2.735", "H 0.613 2.884 3.523"], "intermediate 3": ["Si 1.404 -1.939 -2.600", "Si 2.226 -0.110 -1.384", "Si 1.181 1.814 -2.228", "Si -1.146 1.771 -1.937", "Si -1.904 -0.143 -3.061", "Si -0.912 -2.120 -2.269", "Si -1.424 -2.582 -0.015", "Si 0.381 -2.094 1.408", "Si 1.853 -0.324 0.933", "Ge -1.796 1.656 0.410", "F 1.415 -3.256 0.645", "O 0.056 3.096 3.300", "O -0.935 -0.773 2.478", "O 0.305 0.604 4.438", "H 2.114 -3.203 -2.260", "H 1.651 -1.682 -4.050", "H 3.698 0.000 -1.624", "H 1.766 3.006 -1.542", "H 1.554 1.941 -3.670", "H -1.655 2.931 -2.746", "H -3.386 -0.278 -2.916", "H -1.639 -0.079 -4.531", "H -1.419 -3.256 -3.099", "H -1.657 -4.056 0.068", "H -2.704 -1.924 0.361", "H 0.446 -2.724 2.749", "H 1.448 0.994 1.489", "H 3.169 -0.666 1.554", "H -3.256 2.257 0.162", "H -1.140 3.075 0.785", "H 0.904 3.528 3.112", "H -0.368 2.999 2.423", "H -0.477 -0.304 3.229", "H -1.274 -0.038 1.884", "H 0.278 1.513 4.046", "H 1.245 0.369 4.459"], "saddle 2": ["Si 2.003 -1.151 -1.821", "Si 2.509 0.894 -0.793", "Si 1.355 2.588 -1.935", "Si -0.969 2.272 -1.911", "Si -1.380 0.172 -2.872", "Si -0.304 -1.557 -1.704", "Si -1.122 -1.657 0.501", "Si 0.385 -0.758 2.068", "Si 1.981 0.873 1.501", "Ge -1.873 2.462 0.325", "F 1.577 -2.028 1.597", "O -3.347 -0.513 3.544", "O -0.950 0.564 2.610", "O 1.627 -4.499 0.467", "H 2.793 -2.269 -1.234", "H 2.386 -1.062 -3.261", "H 3.973 1.154 -0.945", "H 1.704 3.903 -1.320", "H 1.865 2.628 -3.339", "H -1.536 3.284 -2.861", "H -2.847 -0.105 -2.898", "H -0.918 0.149 -4.293", "H -0.600 -2.848 -2.395", "H -1.323 -3.099 0.830", "H -2.470 -1.023 0.529", "H 0.364 -1.258 3.466", "H 1.588 2.251 1.916", "H 3.251 0.557 2.223", "H -3.417 2.430 -0.001", "H -1.673 4.009 0.562", "H 1.605 -3.603 0.865", "H -3.842 -0.752 2.746", "H -0.655 1.150 3.328", "H -1.311 1.344 1.686", "H -2.506 -0.131 3.202", "H 2.077 -4.371 -0.381"], "the products' complex": ["Si 1.425 -1.072 -2.252", "Si 1.951 0.761 -0.888", "Si 0.739 2.594 -1.720", "Si -1.573 2.205 -1.837", "Si -2.040 0.183 -2.929", "Si -0.842 -1.622 -2.029", "Si -1.496 -2.078 0.188", "Si 0.063 -1.416 1.824", "Si 1.539 0.373 1.398", "Ge -2.537 2.251 0.353", "F 1.282 -2.437 0.764", "O 3.921 -2.651 0.518", "O -1.074 -0.562 2.919", "O 0.117 0.403 5.151", "H 2.316 -2.236 -1.996", "H 1.656 -0.666 -3.672", "H 3.394 1.101 -1.088", "H 0.988 3.803 -0.883", "H 1.227 2.908 -3.095", "H -2.206 3.313 -2.613", "H -3.508 -0.073 -2.863", "H -1.686 0.339 -4.371", "H -1.134 -2.804 -2.897", "H -1.675 -3.561 0.261", "H -2.859 -1.498 0.387", "H 0.408 -2.359 2.921", "H 1.121 1.666 2.017", "H 2.872 0.055 1.995", "H -1.514 1.810 1.417", "H -3.768 1.327 0.459", "H 4.086 -2.531 -0.428", "H 2.942 -2.560 0.607", "H -1.544 0.180 2.507", "H -2.979 3.687 0.711", "H -0.323 0.065 4.326", "H 0.711 1.102 4.840"], "saddle 3": ["Si 1.786 -1.205 -2.813", "Si 2.709 0.587 -1.613", "Si 1.445 2.509 -2.080", "Si -0.806 2.271 -1.469", "Si -1.641 0.419 -2.640", "Si -0.440 -1.539 -2.159", "Si -0.635 -2.089 0.123", "Si 1.305 -1.567 1.346", "Si 2.785 0.145 0.698", "Ge -1.064 2.020 0.922", "F 2.217 -2.718 0.363", "O -1.893 -1.417 3.827", "O 0.235 -0.338 2.480", "O -3.932 0.177 2.799", "H 2.597 -2.444 -2.652", "H 1.805 -0.862 -4.266", "H 4.100 0.824 -2.107", "H 2.055 3.669 -1.364", "H 1.560 2.803 -3.540", "H -1.520 3.473 -2.008", "H -3.077 0.198 -2.299", "H -1.586 0.664 -4.112", "H -1.017 -2.648 -2.979", "H -0.831 -3.569 0.188", "H -1.886 -1.474 0.647", "H 1.600 -2.309 2.600", "H 2.590 1.425 1.437", "H 4.180 -0.305 0.992", "H -2.639 2.110 1.030", "H -0.680 3.471 1.402", "H -1.999 -2.331 3.524", "H -1.104 -1.075 3.337", "H 0.756 0.091 3.180", "H -0.289 0.633 1.835", "H -3.215 -0.398 3.156", "H -3.470 0.801 2.214"]}, "run_times": ["search by a learned potential (OrbMol-v2) plus a model of solvation (36 atoms): 1,472 s on 32 vCPUs (AMD EPYC).", "convergence of saddles, with the descents to their ends, by B3LYP-D4 in C-PCM water, in PySCF, 6 runs (36 atoms): 1,745 to 3,392 s each on 16 vCPUs (AMD EPYC, Intel Xeon).", "relaxation of the lowest candidates by B3LYP-D4 in C-PCM water, in PySCF, 7 runs (26 to 36 atoms): 74 to 1,640 s each on 16 vCPUs (AMD EPYC, Intel Xeon).", "vibrations by B3LYP-D4 in C-PCM water, in PySCF, 22 runs (26 to 36 atoms): 820 to 3,192 s each on 32 vCPUs (AMD EPYC, Intel Xeon).", "def2-TZVPD single points in PySCF, in four functionals in SMD water, and in ωB97M-V also in C-PCM and a vacuum, 13 runs (26 to 36 atoms): 373 to 2,474 s each on 8 vCPUs (AMD EPYC, Intel Xeon).", "search by a learned potential (OrbMol-v2) plus a model of solvation, 3 runs (10 to 28 atoms): 41 to 443 s each on 16 vCPUs (AMD EPYC, Intel Xeon).", "relaxation of the lowest candidates by B3LYP-D4 in C-PCM water, in PySCF, 2 runs (2 to 10 atoms): 12 to 149 s each on 4 vCPUs (AMD EPYC, Intel Xeon).", "vibrations by B3LYP-D4 in C-PCM water, in PySCF, 2 runs (2 to 10 atoms): 7 to 75 s each on 4 vCPUs (AMD EPYC, Intel Xeon).", "search by a learned potential (OrbMol-v2) plus a model of solvation (2 atoms): 11 s on 4 vCPUs (AMD EPYC).", "def2-TZVPD single points in PySCF, in four functionals in SMD water, and in ωB97M-V also in C-PCM and a vacuum, 2 runs (2 to 10 atoms): 11 to 136 s each on 4 vCPUs (AMD EPYC, Intel Xeon)."]}